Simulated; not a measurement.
{"formula": "CaTi2O2(PO4)2", "space_group": "Fdd2", "property": "Pockels effect", "method": {"name": "r²SCAN perturbation theory for χ⁽²⁾, the Raman tensors, the Born charges and the vibrations at Γ, in a clamped cell at 0 K and at low optical frequency", "program": "The DFT code, with our own scripts for combining those by Veithen, Gonze and Ghosez's formula", "known_error": "In our tests on ten bulk crystals with gaps over 1.5 eV in r²SCAN, a main entry was typically 16% from the measured one and 0.6 to 1.3 times it, but three or four times off against films of AlN and GaN, and other entries were rougher."}, "notes": ["r is in Voigt's notation, with x, y and z along a, b and c. Symmetry gives the entries that aren't listed, and all change sign in the inverted crystal.", "Each largest value is over all polarisations of the light and directions of the field. The field's sense, which isn't given, is the one that makes r positive, and its parts' signs follow that.", "A field E changes the refractive index n by −n³rE/2.", "The remaining notes are on the crystal's structure and ground state.", "In a wide-gap oxide of Ti, V, Nb, Ta, Mo or W, the gap in r²SCAN is typically 0 to 15% below the measured edge of absorption, by our tests."], "structure": {"cell": {"a": 11.732, "b": 16.102, "c": 7.223}, "sites": [["Ca", "8a", 0, 0, 0], ["Ti", "16b", 0.1152, 0.1201, 0.6108], ["P", "16b", 0.0002, 0.2081, 0.9953], ["O", "16b", 0.0001, 0.4171, 0.9955], ["O", "16b", 0.0117, 0.15, 0.828], ["O", "16b", 0.0141, 0.3482, 0.6659], ["O", "16b", 0.1045, 0.2347, 0.4766], ["O", "16b", 0.1071, 0.2631, 0.0139]], "relaxed_in": "r²SCAN", "starting_structure": "a calculated one from the Materials Project"}, "values": {"largest_r_pm_per_V": 20.3, "largest_n3r_pm_per_V": 163, "largest_n3r_over_the_permittivity_along_the_field_pm_per_V": 8.35, "of_the_largest_r": {"light_polarised": "at θ = 37° from z and φ = 0° from x", "field": "at θ = 45° from z and φ = 0° from x", "electrons_part_pm_per_V": 3.23, "ions_part_pm_per_V": 17.0, "clamped_permittivity_along_the_field": 20.5, "vibrations_that_give_most": [{"frequency_cm-1": 273, "part_pm_per_V": 2.81, "kinetic_energy": "58% on O and 32% on Ti"}, {"frequency_cm-1": 650, "part_pm_per_V": 2.78, "kinetic_energy": "84% on O and 13% on Ti"}, {"frequency_cm-1": 662, "part_pm_per_V": 2.44, "kinetic_energy": "85% on O and 14% on Ti"}]}, "of_the_largest_n3r_over_the_permittivity": {"light_polarised": "at θ = 44° from z and φ = 0° from x", "field": "at θ = 62° from z and φ = 0° from x", "refractive_index": 2.011, "r_pm_per_V": 19.4, "electrons_part_pm_per_V": 3.07, "ions_part_pm_per_V": 16.3, "clamped_permittivity_along_the_field": 18.9, "vibrations_that_give_most": [{"frequency_cm-1": 650, "part_pm_per_V": 3.61, "kinetic_energy": "84% on O and 13% on Ti"}, {"frequency_cm-1": 273, "part_pm_per_V": 1.93, "kinetic_energy": "58% on O and 32% on Ti"}]}, "r_pm_per_V": {"r33": -17.4, "r51": -14.8, "r13": -9.28, "r23": -2.83, "r42": -0.26}, "electrons_parts_pm_per_V": {"r33": -2.64, "r51": -2.22, "r13": -2.04, "r23": -0.52, "r42": -0.46}, "ions_parts_pm_per_V": {"r33": -14.7, "r51": -12.6, "r13": -7.24, "r23": -2.31, "r42": 0.2}, "refractive_indices_for_light_polarised": {"along a": 2.057, "along b": 1.847, "along c": 1.972}}, "ground_state": {"method": "r²SCAN", "program": "dft", "energy_above_hull_meV_per_atom": 44, "magnetic_order": "none"}, "notes_on_the_results": {"notes": ["The electrons' response keeps r²SCAN's own gap, which is about 3.1 eV on its k-mesh, though a mesh can miss the band edges. The cell is clamped, as above its acoustic resonances, so the part that a piezoelectric strain adds is left out.", "The product n³r is largest for about the same light and field as r."]}, "run_times": {"this_property": ["r²SCAN DFPT Raman tensors and χ⁽²⁾ with their ground state (30 atoms, 3×3×3 k-mesh, further k-points of its own for the field's response): 1.8 min on 16 vCPUs (Intel Xeon).", "r²SCAN DFPT Γ-point phonons, permittivity and Born charges with their ground state (30 atoms, 32 k-points, further k-points of its own for the field's response): 2.9 min on 16 vCPUs (Intel Xeon).", "r²SCAN DFPT Γ-point phonons with their ground state (30 atoms, 135 k-points): 4.2 min on 16 vCPUs (Intel Xeon).", "Together these used 2.4 vCPU-hours."]}}